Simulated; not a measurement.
{"formula": "La2NCl2F", "space_group": "Ibam", "property": "band gap", "method": {"name": "HSE06, without phonons or spin–orbit coupling, but for the values that name the coupling", "program": "dft", "known_error": "In our tests on 150 semiconductors to which it gave 1 to 4 eV, HSE06 missed the measured gap by 0.3 eV on average, and was up to about 1 eV too narrow in ionic ones."}, "notes": ["Coordinates of k are in the reciprocal axes of the conventional cell."], "values": {"band_gap_eV": 3.74, "gap_type": "indirect", "valence_top_at": "zone-boundary point k = (0.5, 0.5, 0)", "conduction_bottom_at": "Γ", "least_direct_gap_eV": 3.81, "least_direct_gap_at": "Γ", "band_gap_with_spin_orbit_eV": 3.74}, "structure": {"cell": {"a": 5.943, "b": 13.885, "c": 5.923}, "sites": [["La", "8j", 0.2163, 0.0907, 0], ["N", "4a", 0, 0, 0.25], ["Cl", "8j", 0.228, 0.3166, 0], ["F", "4b", 0.5, 0, 0.25]], "relaxed_in": "r²SCAN", "starting_structure": "a calculated one, made by putting other elements into a structure from the Materials Project or the Crystallography Open Database and relaxing it with the learned potential PET-OMat"}, "ground_state": {"method": "r²SCAN", "program": "dft", "energy_above_hull_meV_per_atom": 0, "band_gap_eV": 2.99, "magnetic_order": "none"}, "notes_on_the_results": {"notes": ["Spin–orbit coupling doesn't change the gap in r²SCAN on this structure, and so is taken not to change HSE06's."]}, "run_times": {"this_property": ["HSE06 single point with band energies (12 atoms, 48 k-points, bands at 2 k-points): 24 s on 16 vCPUs (Intel Xeon).", "r²SCAN+SOC single point with band energies (12 atoms, 36 k-points, with a search for the band edges over many further k-points): 13 s on 16 vCPUs (AMD EPYC).", "Together these used 9.9 vCPU-minutes.", "Of these, the runs added for a study of the band edges with spin–orbit coupling (methods run: r²SCAN+SOC) used 3.5 vCPU-minutes.", "A calculation may also rest on runs that weren't added for it."]}}